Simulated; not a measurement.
{"formula": "Ca2Ir2Si2C", "space_group": "C2/m", "property": "Bader charges", "method": {"name": "r²SCAN, with Bader's analysis of the density", "program": "our DFT code", "known_error": "In our tests on over 100 crystals, our DFT code's and VASP's mean charges of an element differed by 0.01 e in the median, and by about 0.3 e at most, in perchlorates, where our DFT code's match a calculation with all the electrons."}, "notes": ["A Bader charge is not an oxidation state: in a salt it's usually smaller, and in an alloy it also counts how the atoms share the space.", "Our own script averages the atoms' charges, and gives any maximum of the density on a bond between two like atoms of a non-metal or metalloid to those atoms.", "Electrons between the atoms, as in an electride, count as an atom's unless the density has a maximum there.", "The values leave out spin–orbit coupling."], "values": {"mean_charges_e": {"Ca": 1.4, "Ir": -1.2, "Si": 0.27, "C": -0.92}, "mean_basin_volumes_Å3": {"Ca": 13.0, "Ir": 23.8, "Si": 17.2, "C": 12.6}}, "structure": {"cell": {"a": 10.831, "b": 4.065, "c": 7.079, "beta": 129.33}, "sites": [["Ca", "4i", 0.4313, 0, 0.1615], ["Ir", "4i", 0.2013, 0, 0.3093], ["Si", "4i", 0.1477, 0, 0.5939], ["C", "2a", 0, 0, 0]], "relaxed_in": "r²SCAN", "starting_structure": "a calculated one from the Alexandria database"}, "ground_state": {"method": "r²SCAN", "program": "our DFT code", "energy_above_hull_meV_per_atom": 104, "magnetic_order": "none"}, "run_times": {"this_property": ["Our DFT code, r²SCAN single point with Bader charges (7 atoms, 720 k-points): 41 s on 4 vCPUs (Intel Xeon)."]}}